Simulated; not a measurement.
{"formula": "Mg2SeS", "space_group": "I-42d", "property": "Pockels effect", "method": {"name": "r²SCAN perturbation theory for χ⁽²⁾, the Raman tensors, the Born charges and the vibrations at Γ, in a clamped cell at 0 K and at low optical frequency", "program": "The DFT code for the response and the vibrations for the crystal's structure, with our own scripts for combining those by Veithen, Gonze and Ghosez's formula", "known_error": "In our tests on ten bulk crystals with gaps over 1.5 eV in r²SCAN, a main entry was typically 16% from the measured one and 0.6 to 1.3 times it, but three or four times off against films of AlN and GaN, and other entries were rougher."}, "notes": ["r is in Voigt's notation, with x, y and z along a, b and c. Symmetry gives the entries that aren't listed, and all change sign in the inverted crystal.", "Each largest value is over all polarisations of the light and directions of the field. The field's sense, which isn't given, is the one that makes r positive, and its parts' signs follow that.", "A field E changes the refractive index n by −n³rE/2.", "The remaining notes are on the crystal's structure and ground state.", "The gap in r²SCAN is typically 20 to 30% too narrow, by our tests."], "values": {"largest_r_pm_per_V": 0.11, "largest_n3r_pm_per_V": 0.86, "largest_n3r_over_the_permittivity_along_the_field_pm_per_V": 0.13, "of_the_largest_r": {"light_polarised": "at θ = 53° from z and φ = 45° from x", "field": "at θ = 59° from z and φ = 45° from x", "electrons_part_pm_per_V": -0.67, "ions_part_pm_per_V": 0.78, "clamped_permittivity_along_the_field": 6.51, "vibrations_that_give_most": [{"frequency_cm-1": 310, "part_pm_per_V": 0.25, "kinetic_energy": "51% on Mg and 46% on S"}, {"frequency_cm-1": 268, "part_pm_per_V": 0.17, "kinetic_energy": "73% on Mg and 26% on Se"}, {"frequency_cm-1": 332, "part_pm_per_V": 0.12, "kinetic_energy": "50% on Mg and 50% on S"}]}, "r_pm_per_V": {"r41": -0.09, "r63": -0.09}, "electrons_parts_pm_per_V": {"r41": 0.58, "r63": 0.58}, "ions_parts_pm_per_V": {"r41": -0.68, "r63": -0.67}, "refractive_indices_for_light_polarised": {"across c": 2.004, "along c": 2.005}}, "structure": {"cell": {"a": 5.806, "c": 11.587}, "sites": [["Mg", "8d", 0.266, 0.25, 0.125], ["Se", "4a", 0, 0, 0], ["S", "4b", 0, 0, 0.5]], "relaxed_in": "r²SCAN", "starting_structure": "a calculated one from the Alexandria database"}, "ground_state": {"method": "r²SCAN", "program": "dft", "energy_above_hull_meV_per_atom": 22, "magnetic_order": "none"}, "notes_on_the_results": {"notes": ["The electrons' response keeps r²SCAN's own gap, which is about 3.6 eV on its k-mesh, though a mesh can miss the band edges. The cell is clamped, as above its acoustic resonances, so the part that a piezoelectric strain adds is left out.", "The product n³r is largest for about the same light and field as r.", "The ratio of n³r to the clamped permittivity along the field is largest for about the same light and field as r.", "The largest r is a small remainder of larger parts that nearly cancel, so in proportion it's less sure than usual, and may depend much on the structure.", "The structure was relaxed with older ones."]}, "run_times": {"this_property": ["r²SCAN DFPT Γ-point phonons, permittivity and Born charges with their ground state (8 atoms, 75 k-points, further k-points of its own for the field's response): 80 s on 16 vCPUs (Intel Xeon).", "r²SCAN DFPT Raman tensors and χ⁽²⁾ with their ground state (8 atoms, 3×3×3 k-mesh, further k-points of its own for the field's response): 91 s on 16 vCPUs (Intel Xeon).", "Together these used 46 vCPU-minutes."]}}